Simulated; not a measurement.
{"formula": "KLiBaF4", "space_group": "Cmcm", "property": "relaxed structure and formation energy", "method": {"name": "r²SCAN", "program": "dft", "known_error": "On oxides and halides in our tests, it missed measured formation enthalpies by 0.07 eV per atom and volumes by 1% on average. Its competing phases and elements may have used any of our builds. Put on one zero, their energies agreed within 0.13 meV per atom in nine of ten, but about one magnetic run in fifty ended in another state."}, "notes": ["A learned potential took the relaxation's first steps, and DFT finished it. No distortion of lower symmetry was looked for, except any that an order of spins or orbitals brings, so the crystal may be unstable against one.", "The hull is built from a list of measured and predicted phases of these elements, in the same method. Most of those were relaxed by a learned potential and then loosely by DFT, which in a few left the potential's cell as it was.", "A label such as F1 counts that element's sites, in the structure's order.", "The formation energy is relative to bcc K, bcc Li, bcc Ba and F₂ molecules.", "Our list of phases has no other structure of this formula, so none was compared.", "The gap of a halide in r²SCAN is typically 25 to 35% too narrow, by our tests."], "values": {"formation_energy_eV_per_atom": -3.532, "energy_above_hull_meV_per_atom": 16, "cohesive_energy_eV_per_atom": 4.67, "band_gap_eV": 7.56, "gap_is_direct": true, "least_direct_gap_eV": 7.56, "density_g_per_cm3": 4.13, "volume_Å3_per_atom": 14.9, "magnetic_order": "none", "dimensions_of_bonding": 3, "is_polar": false, "nearest_neighbours_Å": {"Li–F": 1.95, "Ba–F": 2.64, "K–F": 2.73}, "neighbours": {"K": "9 F (1 at 2.73, 6 at 2.75 and 2 at 2.81 Å)", "Li": "6 F (4 at 1.95, 1 at 2.05 and 1 at 2.62 Å) [LiF₆ octahedron, uneven bonds, angles 85 to 95°]", "Ba": "9 F at 2.64 to 2.81 Å", "F1": "1 Li at 2.62 Å, 3 Ba (1 at 2.64 and 2 at 2.81 Å) and 2 K at 2.81 Å", "F2": "1 Li at 2.05 Å, 3 K (1 at 2.73 and 2 at 2.75 Å) and 2 Ba at 2.79 Å", "F3": "2 Li at 1.95 Å (180° apart), 2 Ba at 2.66 Å and 2 K at 2.75 Å"}, "shortest_distances_of_other_pairs_Å": {"Li–Ba": 3.21, "K–Li": 3.26, "K–Ba": 3.76, "Li–Li": 3.9}, "lowest_mixture_of_other_formulas": [{"formula": "LiBaF3", "space_group": "Pm-3m", "share_of_atoms": 0.714, "formation_energy_eV_per_atom": -3.796, "structure_is_from": "the Materials Project"}, {"formula": "KF", "space_group": "Fm-3m", "share_of_atoms": 0.286, "formation_energy_eV_per_atom": -2.929, "structure_is_from": "the Materials Project"}], "energy_above_that_mixture_meV_per_atom": 16}, "structure": {"cell": {"a": 5.518, "b": 13.799, "c": 5.479}, "sites": [["K", "4c", 0, 0.1094, 0.25], ["Li", "4c", 0, 0.7625, 0.25], ["Ba", "4c", 0, 0.3816, 0.25], ["F", "4c", 0, 0.5727, 0.25], ["F", "4c", 0, 0.9112, 0.25], ["F", "8d", 0.25, 0.25, 0]], "relaxed_in": "r²SCAN", "before_relaxation": {"source": "a calculated one from the Alexandria database", "space_group": "Cmcm", "cell": {"a": 5.609, "b": 14.187, "c": 5.532}, "sites": [["K", "4c", 0, 0.1067, 0.25], ["Li", "4c", 0, 0.7668, 0.25], ["Ba", "4c", 0, 0.3818, 0.25], ["F", "4c", 0, 0.5688, 0.25], ["F", "4c", 0, 0.9107, 0.25], ["F", "8d", 0.25, 0.25, 0]]}}, "notes_on_the_results": {"notes": ["Through its 6 F, Li shares faces with 4 Ba, and corners with 4 Li (Li–F–Li 180°) and 1 Ba. Through its 9 F, Ba shares faces with 4 Li, edges with 2 Ba, and corners with 1 Li and 8 Ba. That count leaves out K.", "No moments survive from a start with parallel spins.", "The band gap is direct, at Γ. The valence bands are as high at the zone-boundary point k = (0, 1, 0), to within 0.01 eV. Here k is in the reciprocal axes of the conventional cell."]}, "run_times": {"relaxation_and_ground_state": ["The learned potential PET-MAD, first guess at the structure, which DFT may not use (14 atoms): 12 s on 4 vCPUs (AMD EPYC).", "r²SCAN single point, 2 runs (14 atoms): 19 s (48 k-points, spin-polarised) and 29 s (200 k-points) on 4 vCPUs (Intel Xeon).", "r²SCAN relaxation (14 atoms, 48 k-points, 4 steps): 24 s on 4 vCPUs (Intel Xeon).", "r²SCAN single point with band energies, 2 runs (14 atoms, 48 k-points): 18 s (bands at 8 k-points) and 32 s (bands at 58 k-points) on 4 vCPUs (Intel Xeon).", "Together these used 8.9 vCPU-minutes."]}}